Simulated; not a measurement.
{"formula": "EuEr2S4", "space_group": "Pnma", "property": "Bader charges", "method": {"name": "r²SCAN, with Bader's analysis of the density", "program": "our DFT code", "known_error": "In our tests on ten compounds of lanthanides with 4f in the core, our DFT code's charge on the lanthanide was 0.03 to 0.08 e higher than VASP's, and no other element's differed by more."}, "notes": ["Sites are numbered by element in the order of the structure's list, and are given only where an element's atoms differ by 0.05 e or more.", "A Bader charge is not an oxidation state: in a salt it's usually smaller, and in an alloy it also counts how the atoms share the space.", "Our own script averages the atoms' charges, and gives any maximum of the density on a bond between two like atoms of a non-metal or metalloid to those atoms.", "The remaining notes are on the crystal's structure and ground state.", "Er is calculated as trivalent, with its 4f electrons held in the core, so their moment and levels are left out. Its PAW file is pslibrary's, regenerated with an added f projector that was set by agreement with VASP.", "r²SCAN can make the volume of a compound of divalent Eu 5% too small.", "r²SCAN puts europium's filled 4f states too high, so the real gap may be much wider than r²SCAN's.", "r²SCAN can choose the wrong magnetic order, or give one to a crystal that really has none."], "caution": "The crystal's structure or ground state is in some doubt; see the notes after the results.", "structure": {"cell": {"a": 11.856, "b": 3.929, "c": 14.14}, "sites": [["Eu", "4c", 0.2419, 0.25, 0.1627], ["Er", "4c", 0.0658, 0.25, 0.3891], ["Er", "4c", 0.0826, 0.25, 0.9002], ["S", "4c", 0.0883, 0.25, 0.5783], ["S", "4c", 0.2936, 0.25, 0.8246], ["S", "4c", 0.3697, 0.25, 0.529], ["S", "4c", 0.4753, 0.25, 0.2844]], "relaxed_in": "r²SCAN", "starting_structure": "a calculated one from the Materials Project"}, "values": {"mean_charges_e": {"Eu": 1.53, "Er": 1.97, "S": -1.37}, "charges_of_unlike_sites_e": {"S1": -1.36, "S2": -1.39, "S3": -1.38, "S4": -1.34}, "mean_basin_volumes_Å3": {"Eu": 20.0, "Er": 14.8, "S": 28.8}}, "ground_state": {"method": "r²SCAN", "program": "our DFT code", "energy_above_hull_meV_per_atom": 0, "magnetic_order_without_the_4f_moments_of_Er": "antiferromagnetic", "kind_of_order_is_decided_in_this_method": false}, "notes_on_the_results": {"notes": ["The remaining notes are on the crystal's structure and ground state.", "The magnetic order is undecided, since the lowest states are too close to rank with confidence."]}, "run_times": {"this_property": ["Our DFT code, r²SCAN single point with Bader charges (28 atoms, 56 k-points, spin-polarised): 2.0 min on 16 vCPUs (AMD EPYC)."]}}